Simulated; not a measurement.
{"formula": "SrTe", "space_group": "Fm-3m", "property": "relaxed structure and ground state", "method": {"name": "r²SCAN+D3", "program": "dft", "in_general": "The crystal is relaxed with density functional theory in a plane-wave PAW code, using r²SCAN+D3, with spin. That is r²SCAN, a meta-GGA functional, with the D3(BJ) correction for dispersion forces. DFT starts from a learned potential's guess (PET-MAD or PET-OMat) where that lies near the starting structure, and from the starting structure too where the guess goes far. A few collinear magnetic orders are tried wherever a moment survives, and the relaxation keeps the starting symmetry unless such an order lowers it. All this is at 0 K, for perfectly ordered crystals, without zero-point energy, spin–orbit coupling or a Hubbard U. D3 adds an attraction between pairs of atoms, whose strength goes by their elements and their numbers of neighbours. It is used with Becke–Johnson damping and without its three-body term. D4 has one, but its pair terms differ too, since they depend on charges and have other fitted numbers. In the binding between layers, chains or molecules, that difference outweighed the triples in about half of 38 crystals that we compared. For some elements the pairs' strength can change abruptly with the number of neighbours, which put steps of up to 75 meV per atom in the energies of their measured crystals as we scaled the cells. Such steps turned up with Cr, Mn, Fe, Co, Ni, Ge, Mo, Tc, Ru, Pd, In, Sn, W, Re, Tl and Pb, though seldom with some of them.", "caveats": ["Spin–orbit coupling, which is left out, may narrow this gap. In our tests on 257 tellurides, pooled over methods from PBE and r²SCAN to hybrids and G₀W₀, it took 0.2 eV off the gap in the median, and up to 0.6."]}, "values": {"volume_Å3_per_atom": 36.96, "density_g_per_cm3": 4.83, "formation_energy_eV_per_atom": -2.059, "band_gap_eV": 2.12, "least_direct_gap_eV": 2.87, "magnetic_order": "none"}, "structure": {"cell": {"a": 6.662}, "sites": [["Sr", "4a", 0, 0, 0], ["Te", "4b", 0.5, 0.5, 0.5]], "relaxed_in": "r²SCAN+D3", "starting_structure": "a calculated one from the Materials Project", "before_relaxation": {"space_group": "Fm-3m", "cell": {"a": 6.712}, "sites": [["Sr", "4a", 0, 0, 0], ["Te", "4b", 0.5, 0.5, 0.5]]}}, "notes_on_the_results": {"notes": ["Relaxed SrTe: space group Fm-3m, 2 atoms in the primitive cell, 36.96 Å³ per atom, 4.83 g/cm³", "Neighbours: Sr has 6 Te at 3.33 Å [SrTe₆ octahedron]. Te has 6 Sr at 3.33 Å.", "Formation energy: −2.059 eV per atom, from fcc Sr (space group Fm-3m, ferromagnetic in r²SCAN+D3, unlike the real metal; the moments lower it by about 8 meV per atom) and trigonal Te (space group P3_121).", "Magnetism: no moments survive from a start with parallel spins.", "Band gap (r²SCAN+D3): 2.12 eV, indirect, from Γ to X. The least direct gap is 2.87 eV, at X. Spin–orbit coupling, which is left out, may narrow this gap. In our tests on 257 tellurides, pooled over methods from PBE and r²SCAN to hybrids and G₀W₀, it took 0.2 eV off the gap in the median, and up to 0.6."]}, "run_times": {"this_calculation": ["r²SCAN+D3 single point (2 atoms, 5×5×5 k-mesh, spin-polarised): 3 s on 4 vCPUs (Intel Xeon).", "r²SCAN+D3 relaxation, 2 runs (2 atoms): 3 s (8×8×8 k-mesh, 3 steps) and 4 s (5×5×5 k-mesh, 4 steps) on 4 vCPUs (AMD EPYC).", "r²SCAN+D3 single point with band energies, 3 runs (2 atoms, 5×5×5 k-mesh): from 2 s (bands at 47 k-points) to 2 s (bands at 6 k-points) on 4 vCPUs, summing to 6 s.", "s-dftd3, D3 dispersion energies at several volumes (2 atoms): 1 s on 4 vCPUs (AMD EPYC).", "Together these used 68 vCPU-seconds."]}}